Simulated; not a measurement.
{"formula": "Hf2Se3S3", "space_group": "Pm", "property": "band gap under pressure", "method": {"name": "r²SCAN+rVV10, from cells of slightly less and more volume with the shape and atoms relaxed, at 0 K", "program": "dft", "known_error": "In our tests of r²SCAN on nine mostly stiff crystals without moments, the gap's dE/d ln V was on average 1.0 eV from the measured one and its dE/dP 7 meV per GPa, though a soft crystal's error per GPa can be many times that."}, "notes": ["Its molecules, chains or layers are only weakly bound to one another, so the modulus, and any slope per GPa, is rough.", "The slopes leave out spin–orbit coupling, which can change them."], "caution": "The crystal's structure or ground state is in some doubt; see the notes after the results.", "structure": {"cell": {"a": 5.304, "b": 3.669, "c": 9.308, "beta": 97.9}, "sites": [["Hf", "1a", 0, 0, 0], ["Hf", "1b", 0.425, 0.5, 0.6785], ["Se", "1a", 0.1709, 0, 0.4957], ["Se", "1a", 0.4748, 0, 0.8953], ["Se", "1b", 0.9495, 0.5, 0.7838], ["S", "1a", 0.5958, 0, 0.5216], ["S", "1b", 0.238, 0.5, 0.1625], ["S", "1b", 0.8454, 0.5, 0.1655]], "relaxed_in": "r²SCAN+rVV10", "starting_structure": "a calculated one from the Materials Project"}, "values": {"gap_slope_with_pressure_meV_per_GPa": -131, "gap_slope_with_log_volume_eV": 4.53, "least_direct_gap_slope_with_log_volume_eV": 1.31, "hydrostatic_bulk_modulus_GPa": 34.5}, "ground_state": {"method": "r²SCAN+rVV10", "program": "dft", "energy_above_hull_meV_per_atom": 63, "band_gap_eV": 0.8, "band_gap_with_spin_orbit_eV": 0.73, "magnetic_order": "none"}, "notes_on_the_results": {"notes": ["With 2% less and more volume (steps of 0.02 in ln V), and the shape and atoms relaxed, the pressure changes by +0.77 and −0.61 GPa, which is a bulk modulus of 34.5 GPa. Each 1% of volume changes a by 0.24%, b by 0.13% and c by 0.65%, and the angles too.", "The r²SCAN+rVV10 gap changes by −92 meV when squeezed and by +89 meV when stretched, so dE/d ln V is 4.53 eV and dE/dP is −131.2 meV per GPa.", "The least direct gap changes by −25 meV when squeezed and by +27 meV when stretched, so its dE/d ln V is 1.31 eV and its dE/dP is −37.9 meV per GPa.", "The remaining notes are on the crystal's structure and ground state.", "At its size, the gap in r²SCAN+rVV10 is typically 20 to 40% too narrow, by our tests, and can be under half the real one."]}, "run_times": {"this_property": ["r²SCAN+rVV10 relaxation in a fixed cell, 9 runs (8 atoms, 210 k-points): from 12 s (1 step) to 43 s (5 steps) on 16 vCPUs, summing to 4.4 min.", "r²SCAN+rVV10 single point with band energies (8 atoms, 140 k-points, bands at 56 k-points): 23 s on 4 vCPUs (AMD EPYC).", "r²SCAN+rVV10 single point with band energies, 2 runs (8 atoms, 126 k-points, bands at 73 k-points): 10 to 13 s each on 16 vCPUs (AMD EPYC).", "Together these used 78 vCPU-minutes."]}}